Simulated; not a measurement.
{"formula": "Cu2ZrTeS2", "space_group": "C2/m", "property": "band gap under pressure", "method": {"name": "r²SCAN, from cells of slightly less and more volume with the shape and atoms relaxed, at 0 K", "program": "dft", "known_error": "In our tests of r²SCAN on nine mostly stiff crystals without moments, the gap's dE/d ln V was on average 1.0 eV from the measured one and its dE/dP 7 meV per GPa, though a soft crystal's error per GPa can be many times that."}, "notes": ["The slopes leave out spin–orbit coupling, which can change them.", "The remaining notes are on the crystal's structure and ground state.", "r²SCAN puts Cu's and Ag's filled d levels too high, so such a compound's gap is typically 0.6 to 1.1 eV too narrow, and can close."], "structure": {"cell": {"a": 19.455, "b": 3.854, "c": 6.899, "beta": 100.72}, "sites": [["Cu", "4i", 0.0529, 0, 0.1505], ["Cu", "4i", 0.2957, 0, 0.5186], ["Zr", "4i", 0.3415, 0, 0.9539], ["Te", "4i", 0.0773, 0, 0.7901], ["S", "4i", 0.2454, 0, 0.2083], ["S", "4i", 0.405, 0, 0.6813]], "relaxed_in": "r²SCAN", "starting_structure": "a calculated one from the Open Quantum Materials Database"}, "values": {"gap_slope_with_pressure_meV_per_GPa": -200, "gap_slope_with_log_volume_eV": 5.55, "least_direct_gap_slope_with_log_volume_eV": 2.86, "hydrostatic_bulk_modulus_GPa": 27.7}, "ground_state": {"method": "r²SCAN", "program": "dft", "energy_above_hull_meV_per_atom": 79, "band_gap_eV": 0.27, "band_gap_with_spin_orbit_eV": 0.24, "magnetic_order": "none"}, "notes_on_the_results": {"notes": ["With 1% less and more volume (steps of 0.01 in ln V), and the shape and atoms relaxed, the pressure changes by +0.30 and −0.25 GPa, which is a bulk modulus of 27.7 GPa. Each 1% of volume changes a by 0.18%, b by 0.22% and c by 0.73%, and the angles too.", "The r²SCAN gap changes by −55 meV when squeezed and by +56 meV when stretched, so dE/d ln V is 5.55 eV and dE/dP is −200.5 meV per GPa.", "The least direct gap changes by −28 meV when squeezed and by +30 meV when stretched, so its dE/d ln V is 2.86 eV and its dE/dP is −103.2 meV per GPa."]}, "run_times": {"this_property": ["r²SCAN relaxation in a fixed cell, 7 runs (12 atoms, 160 k-points): from 17 s (3 steps) to 41 s (6 steps) on 16 vCPUs (Intel Xeon), summing to 2.9 min.", "r²SCAN single point with band energies, 3 runs (12 atoms, 96 k-points): from 13 s (bands at 138 k-points) to 29 s (bands at 146 k-points) on 16 vCPUs (Intel Xeon), summing to 62 s.", "Together these used 63 vCPU-minutes."]}}